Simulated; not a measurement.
{"formula": "TlNiAtO6", "space_group": "P312", "property": "optical response and colour of a metal", "method": {"name": "r²SCAN+U (U = 2.4 eV on Ni)", "program": "dft", "known_error": "In our tests on 21 metals, its reflectance near 633 nm missed the measured one by 4 percentage points in the median, but by 19 to 28 in copper, TiN and AuAl₂, and in an earlier test by 38 in VN."}, "notes": ["The spectrum is that of independent particles, without local fields or spin–orbit coupling. The free electrons' damping isn't calculated, but taken as 0.1 eV. The transitions between bands are smeared by 0.1 eV, and their lifetimes, which would smooth peaks and dips, are left out.", "A reflectance is a flat surface's at normal incidence, and the colour is that of its mirror reflection in daylight. They and ε are means over polarisations. The film is free-standing and has that mean ε, and the sunlight is AM1.5G. The sphere is far smaller than the wavelength, and a value for a range is a mean over photon energy.", "These are the figures of the magnetic order that is given, and can change much with that order. The plasma energy and colour can be far off if the moments are false.", "The remaining notes are on the crystal's structure and ground state.", "Nearly all the compounds of At from which the hull is built are copies of like elements' compounds, so a missing competing phase is likelier than usual.", "Spin–orbit coupling, left out unless a result names it, is strong in At. In our r²SCAN tests it raised four astatides' formation energies by 0.2 eV per At atom, lowered KAtF₄'s by as much, and narrowed the astatides' gaps by up to 0.9 eV.", "r²SCAN+U can choose the wrong magnetic order, or give one to a crystal that really has none."], "caution": "Some of these results are doubtful; see the notes after them.", "values": {"unscreened_plasma_energy_of_free_electrons_eV": null, "polarisation_of_plasmon_and_onset": "none, as they are those of the mean ε", "lowest_plasmon_eV": null, "interband_onset_eV": null, "reflectance_percent": {"450 nm": 22, "550 nm": 20, "633 nm": 20, "650 nm": 21}, "permittivity_at_633_nm": {"ε1": 5.9, "ε2": 2.9}, "interband_ε2": {"0.5 eV": 1.2, "0.75 eV": 0.81, "1 eV": 1.2, "1.25 eV": 2.3, "1.5 eV": 2.7, "2 eV": 2.8, "3 eV": 3.6, "5 eV": 4.0}, "colour_CIELAB": {"L*": 53, "a*": 0, "b*": -2, "C*": 2}, "sunlight_absorbed_by_an_opaque_piece_percent": 80, "daylight_through_a_10_nm_film_percent": 69, "width_of_hyperbolic_range_eV": 0.0, "absorption_of_a_small_sphere_in_water_um2_per_um3": {"400 to 700 nm": 9.4, "700 to 1350 nm": 3.3}, "mean_interband_ε2_from_800_to_2500_nm": 1.6}, "structure": {"cell": {"a": 5.27, "c": 4.775}, "sites": [["Tl", "1a", 0, 0, 0], ["Ni", "1d", "1/3", "2/3", 0.5], ["At", "1f", "2/3", "1/3", 0.5], ["O", "6l", 0.36, 0.003, 0.7309]], "relaxed_in": "r²SCAN+U (U = 2.4 eV on Ni)", "starting_structure": "a guess, made by putting other elements into another crystal's structure, with its cell estimated from like compounds, by learned potentials and a fit to DFT's volumes"}, "ground_state": {"method": "r²SCAN+U", "program": "dft", "energy_above_hull_meV_per_atom": 90, "magnetic_order": "ferromagnetic", "kind_of_order_is_decided_in_this_method": false}, "notes_on_the_results": {"notes": ["In this method it is a semimetal, whose few free carriers depend on how the Fermi level is smeared. Their plasma energy comes out about 1.2 eV (1.2 across c and 1.3 along c), which is too rough to count as a value, and the plasmon gets none either.", "Up to 8 eV, the mean ε₂ of the transitions between bands has local peaks of 4.0 at 2.8 eV, 4.1 at 5.0 eV and 5.4 at 7.5 eV. It is already over 1 at 0.3 eV, the lowest energy that is looked at, so no onset is given. But it falls under 1 higher up. Counting only energies below 5 eV, it stays there longest from 0.57 eV, and that stretch ends at 0.92 eV.", "At 633 nm, depending on the polarisation, it reflects 22% across c and 18% along c, a contrast of 3 points by the unrounded values.", "Between 0.5 and 5 eV, a small sphere of it in water absorbs with its most prominent peak at 3.76 eV, where its cross-section for each volume is 21 μm² per μm³ and ε is 3.8 + 3.6i. By 5 eV that cross-section has risen further, to 28. The sphere's plasmon needs ε₁ near −3.5 and a small ε₂.", "The remaining notes are on the crystal's structure and ground state.", "The magnetic order is undecided, since the lowest states are too close to rank with confidence.", "The crystal comes out as a metal with its U, which suits insulators: a U favours moments, and an order of charges or orbitals that would open a gap can be missed."]}, "run_times": {"this_property": ["r²SCAN+U single point with independent-particle optics (9 atoms, 1,200 k-points, 42 empty bands, k·p interpolation between the k-points, spin-polarised): 22 min on 16 vCPUs (Intel Xeon)."]}}